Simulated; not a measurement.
{"formula": "CuZn2GaTe4", "space_group": "I-42m", "property": "vacancy", "of": {"defect": "Ga vacancy", "ends_as": "Cu on Ga's site, 4.3 Å from a vacancy of Cu", "charge": 0}, "method": {"name": "r²SCAN+rVV10 supercell, relaxed in a fixed cell", "program": "dft", "known_error": "In 25 pure metals the vacancy's energy was 0.3 eV from the measured one on average and up to 1.1 eV off, and five vacancies other than O's in compounds with a gap were 0.2 to 1.1 eV too low; no alloy or metallic compound was checked, and of magnetic compounds only two oxides, whose O vacancies were 0.3 and 0.9 eV too high."}, "notes": ["It is in a supercell of 64 atoms that repeats every 12.1 Å.", "In the compound the chemical potential of Ga is at most its element's, and wherever it is lower, the vacancy costs less by as much.", "This functional tends to spread holes that may really be localised, with a distortion and a deep level, and no starting structure was made to localise a single one.", "Only the neutral defect was calculated, though in a crystal with a gap a charged one may cost less.", "The values leave out spin–orbit coupling.", "The remaining notes are on the crystal's structure and ground state.", "r²SCAN+rVV10 puts Cu's and Ag's filled d levels too high, so such a compound's gap is typically 0.6 to 1.1 eV too narrow, and can close.", "With spin–orbit coupling a gap in r²SCAN+rVV10 is usually too narrow, so it needn't be nearer the real one than the gap without."], "caution": "Some of these results are doubtful; see the notes after them.", "values": {"formation_energy_with_its_atom_put_in_its_element_eV": 1.95, "the_same_with_no_atom_moved_eV": 2.87, "element_as": "α-Ga (space group Cmce)", "change_of_net_moment_muB": null}, "structure": {"cell": {"a": 6.041, "c": 12.051}, "sites": [["Cu", "2a", 0, 0, 0], ["Zn", "4d", 0, 0.5, 0.25], ["Ga", "2b", 0, 0, 0.5], ["Te", "8i", 0.245, 0.245, 0.1228]], "relaxed_in": "r²SCAN+rVV10", "starting_structure": "a calculated one from the Materials Project"}, "ground_state": {"method": "r²SCAN+rVV10", "program": "dft", "energy_above_hull_meV_per_atom": 5, "magnetic_order": "none"}, "notes_on_the_results": {"notes": ["Relaxing moves the nearest atoms: 4 Te by 0.07 Å inwards. One Cu atom moves into the empty site and leaves its own, so the defect is an antisite, 4.3 Å from a vacancy of Cu. The distances that shorten by 0.4 Å or more, to under 3.6 Å, are 1 Cu–Te from 6.62 to 2.56 Å and 2 Cu–Te from 5.02 to 2.57 Å.", "It has no moment in this cell, where both spins share an odd number of electrons equally, though a lone vacancy would have at least one unpaired. The crystal's gap in r²SCAN+rVV10 is 1.18 eV, and the vacancy leaves 3.0 holes in the valence band or near it. Electrons or holes crowd the band of so small a cell, and an estimate of that, 0.10 eV, has been taken off the energy. Even so, the vacancy's energy can lie 0.5 eV from a lone one's.", "A learned potential (PET-OMat) gave DFT its first guess, and found no other low minimum by pushing the atoms around this vacancy. Three further starting structures for DFT had a new bond between two of the vacancy's anions, or one anion moved into the empty site. Those gave no clearly lower form. The potential also relaxed nearby atoms of other elements into the empty site. Only its lowest result was a further starting structure for DFT, with one Cu moved in from 4.3 Å away. That led to the lowest form. No run began with a new bond between the anions around the site that the Cu left, which might lower the form with the moved Cu. A form with the site still empty could persist behind a barrier, which wasn't calculated. Such a search can miss a still lower form. Also relaxed: the same site from its first guess, 0.47 eV higher (its largest move is Te's 0.20 Å); the same site from a starting structure with bonded anions, 1.07 eV higher (its largest move is Te's 0.70 Å and its shortest new contact is Te–Te at 2.96 Å). Part of that comparison is only on the relaxation's coarser k-points."]}, "run_times": {"this_property": ["The learned potential PET-OMat, relaxations of a supercell with a vacancy (63 atoms, 1 defect position): 36 s on 16 vCPUs (AMD EPYC).", "r²SCAN+rVV10 relaxation in a fixed cell, 4 runs (63 atoms, 9 k-points): from 35 s (5 steps) to 3.4 min (15 steps) on 16 vCPUs (AMD EPYC), summing to 7.0 min.", "r²SCAN+rVV10 single point, 10 runs (63 atoms): from 23 s (9 k-points) to 99 s (9 k-points, spin-polarised) on 16 vCPUs (AMD EPYC), summing to 10 min.", "r²SCAN+rVV10 single point, 4 runs: from 10 s (8 atoms, 72 k-points) to 9.0 min (63 atoms, 9 k-points, spin-polarised) on 4 vCPUs (Intel Xeon), summing to 13 min.", "r²SCAN+rVV10 single point, 3 runs (63 atoms, 9 k-points, spin-polarised): 73 to 97 s each on 16 vCPUs (Intel Xeon), summing to 4.2 min.", "r²SCAN+rVV10 relaxation in a fixed cell, 2 runs (9 k-points, 4 steps): 59 s (64 atoms) and 2.8 min (63 atoms) on 16 vCPUs (Intel Xeon).", "Together these used 7.8 vCPU-hours.", "Its runs, timed or not, include those on the perfect crystal, but not any shared ones behind its element's energy.", "Besides those, the learned potential PET-OMat, relaxations with an atom of another element moved into the empty site: 6 min on 16 vCPUs (AMD EPYC), for 64 vacancies at once."]}}